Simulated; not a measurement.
{"formula": "MgNiRuSi", "space_group": "F-43m", "property": "relaxed structure and formation energy", "method": {"name": "r²SCAN", "program": "dft", "known_error": "On alloys and other crystals with few anions or none in our tests, it missed measured formation enthalpies by 0.05 eV per atom and volumes by 1.5% on average. Its competing phases and elements may have used any of our builds. Put on one zero, their energies agreed within 0.13 meV per atom in nine of ten, but about one magnetic run in fifty ended in another state."}, "notes": ["A learned potential took the relaxation's first steps, and DFT finished it. No distortion of lower symmetry was looked for, except any that an order of spins or orbitals brings, so the crystal may be unstable against one.", "The hull is built from a list of measured and predicted phases of these elements, in the same method. Most of those were relaxed by a learned potential and then loosely by DFT, which in a few left the potential's cell as it was.", "In our tests the cohesive energies of 22 transition metals missed by 0.4 eV per atom on average, and a compound carries its elements' errors in proportion.", "The states at the Fermi level are averaged over about 0.1 eV.", "Our list of phases has no other structure of this formula, so none was compared."], "structure": {"cell": {"a": 5.837}, "sites": [["Mg", "4a", 0, 0, 0], ["Ni", "4c", 0.25, 0.25, 0.25], ["Ru", "4d", 0.75, 0.75, 0.75], ["Si", "4b", 0.5, 0.5, 0.5]], "relaxed_in": "r²SCAN", "before_relaxation": {"source": "a calculated one from the Open Quantum Materials Database", "space_group": "F-43m", "cell": {"a": 5.882}, "sites": [["Mg", "4a", 0, 0, 0], ["Ni", "4c", 0.25, 0.25, 0.25], ["Ru", "4d", 0.75, 0.75, 0.75], ["Si", "4b", 0.5, 0.5, 0.5]]}}, "values": {"formation_energy_eV_per_atom": -0.392, "energy_above_hull_meV_per_atom": 95, "cohesive_energy_eV_per_atom": 4.72, "band_gap_eV": 0.0, "states_at_fermi_level_per_eV_per_atom": 0.41, "unenhanced_sommerfeld_coefficient_mJ_per_K2_per_mol_of_atoms": 0.98, "density_g_per_cm3": 7.09, "volume_Å3_per_atom": 12.43, "magnetic_order": "none", "dimensions_of_bonding": 3, "is_polar": false, "nearest_neighbours_Å": {"Mg–Ni": 2.53, "Mg–Ru": 2.53, "Ni–Si": 2.53}, "neighbours": {"Mg": "4 Ni at 2.53 Å, 4 Ru at 2.53 Å and 6 Si at 2.92 Å", "Ni": "4 Mg at 2.53 Å, 4 Si at 2.53 Å and 6 Ru at 2.92 Å", "Ru": "4 Mg at 2.53 Å, 4 Si at 2.53 Å and 6 Ni at 2.92 Å", "Si": "4 Ni at 2.53 Å, 4 Ru at 2.53 Å and 6 Mg at 2.92 Å"}, "lowest_mixture_of_other_formulas": [{"formula": "Mg2Ni3Si", "space_group": "R-3m", "share_of_atoms": 0.5, "formation_energy_eV_per_atom": -0.444, "structure_is_from": "the Materials Project"}, {"formula": "MgRu4Si3", "space_group": "P4/mmm", "share_of_atoms": 0.444, "formation_energy_eV_per_atom": -0.582, "structure_is_from": "Alexandria"}, {"formula": "Mg3Ru2", "space_group": "P4_132", "share_of_atoms": 0.046, "formation_energy_eV_per_atom": -0.138, "structure_is_from": "the Materials Project"}, {"formula": "Ru", "share_of_atoms": 0.009}], "energy_above_that_mixture_meV_per_atom": 95}, "notes_on_the_results": {"notes": ["The formation energy is relative to hcp Mg, ferromagnetic fcc Ni, hcp Ru and diamond Si.", "No lower state came from starting with parallel or opposed spins."]}, "run_times": {"relaxation_and_ground_state": ["The learned potential PET-OMat, first guess at the structure, which DFT may not use (4 atoms): 8 s on 4 vCPUs (Intel Xeon).", "r²SCAN single point, 8 runs: from 3 s (4 atoms, 864 k-points, light settings) to 26 s (8 atoms, 432 k-points, spin-polarised, light settings) on 4 vCPUs (Intel Xeon), summing to 92 s.", "r²SCAN relaxation, 2 runs (4 atoms, 5 steps): 11 s (9×9×9 k-mesh) and 28 s (16×16×16 k-mesh) on 4 vCPUs (Intel Xeon).", "r²SCAN single point with band energies (4 atoms, 1,024 k-points, bands at 145 k-points): 15 s on 4 vCPUs (Intel Xeon).", "Together these used 10 vCPU-minutes."]}}